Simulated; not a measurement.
{"formula": "K2Ga2O(PO4)2", "space_group": "P-1", "property": "refractive index and optical absorption", "method": {"name": "r²SCAN by independent particles, moved to HSE06's gap, without excitons, local fields, phonons or spin–orbit coupling", "program": "dft", "known_error": "In our tests on 54 crystals with direct gaps over 1.2 eV, it missed the refractive index measured below the gap by 3% on average, while Abbe numbers were about a quarter too high, and absorption near the edge was often only half the measured."}, "notes": ["The remaining notes are on the crystal's structure and ground state.", "The gap in r²SCAN is typically 20 to 30% too narrow, by our tests."], "values": {"refractive_index_at_long_wavelengths": 1.56, "electronic_permittivity": 2.44, "refractive_index_at_589_nm": 1.57, "refractive_index_at_589_nm_by_polarisation": {"at 17° from a": 1.56, "at 38° from b": 1.57, "at 59° from b": 1.58}, "birefringence_at_long_wavelengths": 0.017, "birefringence_at_589_nm": 0.018, "abbe_number": 69, "onset_of_direct_absorption_at_1_per_μm_eV": 6.46, "onset_above_band_gap_eV": 0.56, "onset_of_direct_absorption_at_10_per_μm_eV": 7.44, "direct_absorption_at_589_nm_per_μm": 0, "efficiency_of_an_ideal_solar_cell_0.5_μm_thick_by_direct_absorption_percent": 0.0}, "structure": {"cell": {"a": 4.836, "b": 7.269, "c": 7.291, "alpha": 98.68, "beta": 106.24, "gamma": 109.82}, "sites": [["K", "2i", 0.1869, 0.8227, 0.6481], ["Ga", "2i", 0.1755, 0.247, 0.9778], ["P", "2i", 0.3735, 0.6671, 0.2496], ["O", "1a", 0, 0, 0], ["O", "2i", 0.0521, 0.6829, 0.2265], ["O", "2i", 0.3882, 0.2052, 0.5517], ["O", "2i", 0.3105, 0.4376, 0.2172], ["O", "2i", 0.4638, 0.7379, 0.0741]], "relaxed_in": "r²SCAN", "starting_structure": "a calculated one from the Open Quantum Materials Database"}, "ground_state": {"method": "r²SCAN", "program": "dft", "energy_above_hull_meV_per_atom": 25, "magnetic_order": "none"}, "notes_on_the_results": {"notes": ["Every transition is moved up by 1.18 eV, which makes the least direct gap 6.13 eV, as in HSE06. The band gap in HSE06 is 5.90 eV, and without phonons nothing is absorbed between the two.", "The transition across r²SCAN's least direct gap, at Γ, is weak: its Kane energy 2|p|²/m is 0.24 eV, as a mean over polarisations. That is summed over the 2 transitions within about 0.03 eV of the lowest. The first transition at that point whose mean Kane energy is 1 eV or more lies 1.19 eV higher.", "Direct absorption that is under 1 per μm, but can still matter in a thick piece, begins at the least direct gap of 6.13 eV.", "Some polarisation reaches 1 per μm at 6.31 eV, and at 6.75 eV all of them do, a spread of 0.44 eV. The first polarisation lies at 42° from c and the last at 29° from b, 77° apart.", "Up to 13 eV, the mean ε₂, smoothed by 0.1 eV, has a peak of 2.4 at 11.5 eV.", "The onsets share the error of HSE06's gap. In our tests on crystals other than halides to which it gave 4 to 6 eV, HSE06 missed 14 measured band gaps by 0.4 eV on average, nearly always too narrow, and 28 edges of absorption by as much, either way."]}, "run_times": {"this_property": ["HSE06 single point with band energies (15 atoms, 24 k-points, bands at 4 k-points): 11 s on 16 vCPUs (AMD EPYC).", "r²SCAN single point with independent-particle optics (15 atoms, 90 k-points, 102 bands, k·p interpolation between the k-points): 95 s on 4 vCPUs (Intel Xeon).", "r²SCAN single point with independent-particle optics (15 atoms, 90 k-points, 1 k-point for the optics, 30 empty bands): 48 s on 4 vCPUs (Intel Xeon).", "Together these used 12 vCPU-minutes."]}}